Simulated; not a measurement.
{"formula": "C16H14N4O2", "space_group": "P-1", "property": "orbital make-up of the electronic states", "method": {"name": "r²SCAN+rVV10, with Löwdin's projections of the states", "program": "our DFT code", "known_error": "In our tests on 61 crystals, our DFT code and VASP agreed within 0.05 eV on a centre and 1 point on a share nine times in ten, but another choice of orbitals often changes a share by 10 to 60% of itself, and typically moves a centre by 0.1 eV, or by 0.3 for an early metal's d and 0.7 for a metal's p."}, "notes": ["Our DFT code projects the states on free atoms' orbitals, made orthogonal by Löwdin's method, and our own script averages over energy, so counts and shares are approximate.", "A shell's centre is the mean energy of the middle 80% of its filled states, over all its element's atoms, and its marks are the means around their 10% and 90% points. Its count includes its share of the bonds, so a formally empty shell has one too.", "Energies are from the valence-band top, and states are counted down to −12 eV. A shell may have gaps between its marks, so its centre is a mean and needn't be a level. Weight in a distant band can pull a mark far out, and the centre too.", "The shares of the highest filled and the lowest empty state are means over any states that are degenerate with them. Those within 0.3 eV can differ, since a flatter band nearby can outweigh that state.", "The rest of the states lies in shells that aren't named, such as most elements' outer s, or in no orbital, as between the atoms."], "caution": "Some of these results are doubtful; see the notes after them.", "structure": {"cell": {"a": 7.733, "b": 9.515, "c": 10.647, "alpha": 92.34, "beta": 107.26, "gamma": 113.95}, "sites": [["C", "2i", 0.0061, 0.3098, 0.1169], ["C", "2i", 0.0578, 0.3887, 0.3831], ["C", "2i", 0.1257, 0.6426, 0.7143], ["C", "2i", 0.1522, 0.685, 0.8486], ["C", "2i", 0.1718, 0.097, 0.869], ["C", "2i", 0.1769, 0.0453, 0.7475], ["C", "2i", 0.1889, 0.3411, 0.216], ["C", "2i", 0.2151, 0.3804, 0.3507], ["C", "2i", 0.2106, 0.7898, 0.3565], ["C", "2i", 0.2442, 0.7466, 0.2434], ["C", "2i", 0.2575, 0.1582, 0.6747], ["C", "2i", 0.2693, 0.9475, 0.3994], ["C", "2i", 0.3071, 0.3549, 0.8462], ["C", "2i", 0.3213, 0.3152, 0.7241], ["C", "2i", 0.3626, 0.0568, 0.3286], ["C", "2i", 0.3902, 1.0026, 0.2169], ["H", "2i", -0.0122, 0.2804, 0.0132], ["H", "2i", 0.0788, 0.4185, 0.4877], ["H", "2i", 0.116, 0.0137, 0.9308], ["H", "2i", 0.1255, 0.9223, 0.7115], ["H", "2i", 0.1397, 0.7034, 0.4106], ["H", "2i", 0.1984, 0.6243, 0.2063], ["H", "2i", 0.2502, 0.6396, 0.6889], ["H", "2i", 0.3001, 0.3033, 0.085], ["H", "2i", 0.3388, 0.7702, 0.0303], ["H", "2i", 0.3552, 0.4005, 0.4275], ["H", "2i", 0.3562, 0.4762, 0.8885], ["H", "2i", 0.3872, 0.4048, 0.6707], ["H", "2i", 0.4097, 0.1802, 0.3588], ["H", "2i", 0.4613, 0.0836, 0.1585], ["O", "2i", 0.333, 0.7214, 0.9424], ["O", "2i", 0.3424, 0.3345, 0.185], ["N", "2i", 0.2283, 0.9825, 0.5146], ["N", "2i", 0.2367, 0.2482, 0.9186], ["N", "2i", 0.2924, 0.1257, 0.556], ["N", "2i", 0.3316, 0.8503, 0.1743]], "relaxed_in": "r²SCAN+rVV10", "starting_structure": "a measured one from the Crystallography Open Database"}, "values": {"filled_shells": {"C 2p": {"electrons_per_atom": 2.7, "centre_eV": -5.3, "lower_mark_eV": -9.8, "upper_mark_eV": -1.4}, "H 1s": {"electrons_per_atom": 0.7, "centre_eV": -6.41, "lower_mark_eV": -10.4, "upper_mark_eV": -3.6}, "O 2p": {"electrons_per_atom": 4.7, "centre_eV": -4.69, "lower_mark_eV": -9.2, "upper_mark_eV": -1.0}, "N 2p": {"electrons_per_atom": 3.4, "centre_eV": -4.71, "lower_mark_eV": -9.8, "upper_mark_eV": -1.1}}, "shares_within_0.3_eV_of_the_valence_band_top_percent": {"C 2p": 71, "O 2p": 24, "N 2p": 3, "the rest": 2}, "shares_within_0.3_eV_of_the_conduction_band_bottom_percent": {"N 2p": 61, "C 2p": 36, "the rest": 2}, "shares_of_the_highest_filled_state_percent": {"C 2p": 69, "O 2p": 24, "N 2p": 5, "the rest": 2}, "shares_of_the_lowest_empty_state_percent": {"N 2p": 60, "C 2p": 37, "the rest": 2}}, "ground_state": {"method": "r²SCAN+rVV10", "program": "our DFT code", "energy_above_hull_meV_per_atom": 262, "magnetic_order": "none"}, "notes_on_the_results": {"notes": ["What a shell has below the lowest energy that is counted, as in the 2s bands of N, O and F, is left out, so its count can be short. That limit may run through a band here, so the marks and centres of H 1s may depend on it.", "The remaining notes are on the crystal's structure and ground state.", "Its volume ends 9% smaller than in the measured structure from which it began. The calculation leaves out thermal and zero-point expansion.", "In our tests on crystals of molecules, so narrow a gap in r²SCAN+rVV10 was typically 25 to 40% narrower than HSE06's, which may itself be too narrow."]}, "run_times": {"this_property": ["Our DFT code, r²SCAN+rVV10 single point with density of states (72 atoms, 36 k-points, 378-point k-mesh for the density of states): 7.5 min on 16 vCPUs (Intel Xeon)."]}}